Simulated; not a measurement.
{"formula": "ReB4", "space_group": "P6_3/mmc", "property": "the thermal expansion, the Grüneisen parameter, and the volume and bulk modulus when warm", "method": {"name": "quasi-harmonic phonons, starting from the crystal as relaxed in r²SCAN", "program": "The DFT code; the learned potential PET-OMAD; the learned potential PET-MAD; the learned potential PET-OMat", "settings": {"functional": "PBEsol", "axes": false}, "run_in": "PBEsol", "by_quantity": ["bulk modulus: PBEsol, Reuss's bound at 300 K, on the crystal relaxed again in that", "Grüneisen parameter: PBEsol, quasi-harmonic to first order, at 300 K, on the crystal relaxed again in that", "heat capacity: PBEsol, quasi-harmonic to first order, at constant pressure, with the electrons' part, if any, at 300 K, on the crystal relaxed again in that", "linear thermal expansion: PBEsol, quasi-harmonic to first order, at 300 K, on the crystal relaxed again in that; a mean over directions", "mean linear thermal expansion: PBEsol, quasi-harmonic to first order, on the crystal relaxed again in that; a mean over directions"], "in_general": "Phonons at a few wavevectors are calculated with the crystal pulled and pushed, after relaxing it in the chosen functional. Grüneisen's relation gives the expansion, at the volume of 0 K. Further anharmonicity and magnetic disorder are left out. For 50 simple crystals at 300 K, PBEsol and r²SCAN were typically 5–10% off measurement, and one time in ten a quarter off (Adachi, 2009; Corruccini and Gniewek, 1961; others). The DFT code gives the forces and stresses. Our own scripts take the compliance and the phonons by finite differences, and sum over the modes. Learned potentials, on structures that they relaxed, usually guide the choice of wavevectors and swelling.", "caveats": ["Learned potentials only chose its wavevectors and screened its stability.", "This first-order formula was chosen here over the full quasi-harmonic one because it matched measured expansions better, and this crystal may have been among those compared."]}, "values": {"mean_linear_thermal_expansion_at_300_K_by_PBEsol_in_10⁻⁶/K": 4.5, "mean_linear_thermal_expansion_from_300_to_1000_K_by_PBEsol_in_10⁻⁶/K": 6.6, "mean_Grüneisen_parameter_at_300_K_by_PBEsol": 1.37, "thermal_pressure_coefficient_at_300_K_by_PBEsol_in_MPa/K": 4.13, "Reuss_bulk_modulus_at_300_K_by_PBEsol_in_GPa": "302.3 (and 313.5 at 0 K without vibrations)", "heat_capacity_at_constant_pressure_at_300_K_by_PBEsol_in_J/(K·mol_of_atoms)": 14.7, "volume_at_300_K_with_vibrations_by_PBEsol_in_Å³_per_atom": "8.02 (and 7.94 without them)", "mean_linear_thermal_expansion_at_300_K_in_the_full_quasi-harmonic_approximation_by_PBEsol_in_10⁻⁶/K": 4.6, "share_of_the_positive_part_of_the_expansion_at_300_K_that_modes_with_a_negative_Grüneisen_parameter_cancel_by_PBEsol_in_%": 0}, "structure": {"cell": {"a": 2.929, "c": 10.779}, "sites": [["Re", "2c", "1/3", "2/3", 0.25], ["B", "4f", "1/3", "2/3", 0.0418], ["B", "4f", "1/3", "2/3", 0.6155]], "relaxed_in": "r²SCAN", "starting_structure": "a guess, made by putting its elements into the structure of WB4 from the Open Quantum Materials Database"}, "notes_on_the_results": {"notes": ["Thermal expansion, quasi-harmonic to first order, in the DFT code with PBEsol, after relaxing the crystal again in that method, to 7.94 Å³ per atom. The phonons are frozen waves at 2 special wavevectors, in supercells of up to 40 atoms, with the crystal pulled and pushed by up to 0.8%. The wavevectors were chosen by the learned potentials PET-OMAD and PET-MAD, which give 6.5 and 5.2 × 10⁻⁶/K for the mean coefficient, on structures that the potentials relaxed and DFT didn't. In our tests such a set typically missed a denser one's mean coefficient by 1%, and one time in ten by 4%.", "At 300 K the mean linear coefficient is 4.5 × 10⁻⁶/K. The mean coefficient is 1.1 at 100 K, 2.9 at 200 K, 5.6 at 400 K, 6.3 at 500 K, 7.0 at 700 K, 7.4 at 1000 K and 7.6 at 1300 K, and averages 6.6 from 300 to 1000 K. The modes and the stiffness are kept as at 0 K, so a real crystal's coefficient usually rises further when hot.", "At 300 K the coefficient is the mean Grüneisen parameter, 1.37, times the heat capacity, 3.02 J/(K cm³), over three times the bulk modulus, 304.1 GPa by Reuss's bound, all at the volume that zero-point motion gives at 0 K. The first two multiply to the thermal pressure coefficient, by which the pressure rises at fixed volume: 4.13 MPa/K. The full quasi-harmonic approximation, which lets the crystal soften as it swells and here, as a simplification, takes each frequency as a straight line in the strain, gives 4.6 × 10⁻⁶/K, which is no surer.", "The lowest third of the modes, at 287 cm⁻¹ on average and with 59% of their kinetic energy on Re, have a Grüneisen parameter of 1.34, and add 2.1 × 10⁻⁶/K to the mean coefficient. For the middle third (574 cm⁻¹, 99% on B) those are 1.35 and 1.4, and for the highest (790 cm⁻¹, 100% on B) 1.44 and 1.0. In our test, a finer set of wavevectors typically moved such a parameter by under 0.1, but by up to 0.4, and a frequency by up to 6%. No mode at these wavevectors has a negative Grüneisen parameter.", "Zero-point motion changes the static crystal's volume by +0.91%, and warming to 300 K by a further +0.18%, which makes 8.02 Å³ per atom. That takes the bulk modulus from the static crystal's 313.5 GPa to 302.3. The heat capacity at 300 K is 14.6 J/(K·mol of atoms) at constant volume, and 14.7 at constant pressure. Of each, 0.1 is the electrons'.", "The calculated modes' frequencies follow, in cm⁻¹ at the volume of 0 K, with each one's Grüneisen parameter under an even pressure in brackets. At q = (1/4, 0, 0), which stands for 50.0% of the zone: 124 (1.14), 141 (1.26), 149 (1.24), 173 (1.58), 180 (1.76), 206 (0.94), 351 (1.01), 374 (1.11), 458 (1.40), 474 (1.38), 481 (1.22), 483 (1.46), 493 (1.22), 512 (1.23), 534 (1.34), 563 (1.29), 586 (1.54), 605 (1.45), 613 (1.66), 627 (1.64), 662 (1.51), 687 (1.42), 704 (1.66), 719 (1.61), 729 (1.47), 746 (1.43), 907 (1.27), 921 (1.25), 936 (1.18), 960 (1.15). At q = (1/4, 1/4, 0), which stands for 50.0% of the zone: 175 (1.80), 182 (1.90), 189 (1.59), 198 (1.16), 199 (1.56), 214 (0.96), 495 (0.89), 499 (1.38), 500 (0.89), 520 (1.27), 520 (1.31), 542 (1.29), 569 (1.14), 570 (1.13), 587 (1.43), 597 (1.45), 607 (1.36), 610 (1.30), 662 (1.58), 671 (1.54), 675 (1.43), 686 (1.39), 698 (1.45), 704 (1.80), 708 (1.73), 712 (1.37), 892 (1.29), 905 (1.24), 910 (1.24), 926 (1.21). Here q is in the reciprocal axes of the conventional cell.", "In DFT the crystal is stable at the wavevectors that were calculated, near the volume that zero-point motion gives it, and hasn't been tested elsewhere. The electrons are smeared by 0.25 eV, which can hide an instability that comes from states near the Fermi level. The crystal is stable throughout the zone in the learned potentials PET-OMAD, PET-MAD and PET-OMat, on structures that the potentials relaxed and DFT didn't. Left out are defects, melting and other changes of phase, and any anharmonicity beyond the modes' shift with strain."], "on_the_method": {"caveats": ["The wavevectors were chosen by the learned potentials PET-OMAD and PET-MAD, which give 6.5 and 5.2 × 10⁻⁶/K for the mean coefficient, on structures that the potentials relaxed and DFT didn't. In our tests such a set typically missed a denser one's mean coefficient by 1%, and one time in ten by 4%.", "For the middle third (574 cm⁻¹, 99% on B) those are 1.35 and 1.4, and for the highest (790 cm⁻¹, 100% on B) 1.44 and 1.0. In our test, a finer set of wavevectors typically moved such a parameter by under 0.1, but by up to 0.4, and a frequency by up to 6%."]}}, "run_times": {"this_calculation": ["PBEsol single point, 14 runs (10 atoms): from 3 s (192 k-points) to 7 s (900 k-points) on 4 vCPUs (AMD EPYC), summing to 83 s.", "PBEsol single point, 20 runs (40 atoms, 96 k-points): 10 to 30 s each on 16 vCPUs, summing to 4.6 min.", "PBEsol relaxation (10 atoms, 676 k-points, 6 steps): 7 s on 4 vCPUs (AMD EPYC).", "PBEsol relaxation (10 atoms, 1,445 k-points, 5 steps): 4 s on 16 vCPUs (AMD EPYC).", "The learned potential PET-OMAD, relaxation, and quasi-harmonic phonons in supercells (10-atom unit cell): 73 s on 4 vCPUs (Intel Xeon).", "The learned potential PET-MAD, relaxation, and quasi-harmonic phonons in supercells (10-atom unit cell): 1.8 min on 4 vCPUs (Intel Xeon).", "The learned potential PET-OMat, relaxation, and quasi-harmonic phonons in supercells (10-atom unit cell): 68 s on 4 vCPUs (Intel Xeon).", "Together these used 97 vCPU-minutes."]}}